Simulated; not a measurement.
{"material": "amorphous SiO₂/largely crystalline HfO₂ with an oxide layer of 50% Bi and 50% Zr", "family": "dipole layers between amorphous silica and largely crystalline hafnia", "design": {"dopant": "Bi", "codopant": "Zr", "share": 50}, "added_cations_1e14_per_cm2": {"Bi": 3.63, "Zr": 3.63}, "method": "Learned potentials made this structure. NEP89 quenched the two films, and PET-MAD relaxed them, and then, with every mass set to 25 u, melted the middle of the stack at 5000 K, held it at 3200 K for 4.5 ps, cooled it to 1400 K in 9 ps and then to 100 K, and relaxed it. r²SCAN at 500 eV (PAW, Γ point, dipole correction) then relaxed it for up to 12 steps, towards 0.12 eV/Å. Atoms tagged 0 stayed where the potentials put them, and those tagged 2 moved as one body. The undoped stacks' and crystalline oxides' values were calculated beforehand in the DFT code, with the same PAW files. A threshold shift is the vacuum step of a blank, which is the same stack with a layer of HfO₂, less this stack's.", "check_against_measurements": "This method missed its check: for six elements, differences between mean shifts were 0.32 V off, where 0.25 was allowed and predicting no change gives 0.44. That supports a large change's direction, and not its size. The other quantities are unchecked. No measured shift was compared for Bi. No measured shift was compared for Zr.", "limits": "There is no silicon channel, gate metal or fixed charge, and the layer was put at the interface by hand. The potentials have no explicit long-range electrostatics. PET-MAD's energies favour large dipoles more than r²SCAN's do, so it probably exaggerates differences between layers. The slab's free faces can set its gap. The melt's height is fixed by an assumed volume for each oxide, which the added thickness mostly repeats.", "note": "This is one small glass. Its step scatters from glass to glass by 0.6 to 1.2 V, depending on the layer, so only the mean of many is a prediction. A state's shares are as the DFT code divides it among the atoms, and another division would give other shares.", "zero_of_the_shifts": "The blank only adds HfO₂ to HfO₂, which should shift nothing, yet its vacuum step lies 0.26 ± 0.05 V from that of the stack with no layer, for an unknown cause. So the zero of these shifts is unsure by about that much, and those from the blank were mostly more negative than the measured ones.", "threshold_shift_of_all_cells_V": {"mean": -0.333, "standard_error": 0.068, "cells": 127, "mean_from_the_stack_with_no_layer": -0.069}, "r2SCAN": {"vacuum_step_hafnia_less_silica_eV": 0.029, "slab_gap_eV": 3.243, "highest_filled_state_shares": {"Si": 0.0, "O": 0.95, "Hf": 0.05, "Bi": 0.0, "Zr": 0.0}, "lowest_empty_state_shares": {"Si": 0.03, "O": 0.45, "Hf": 0.04, "Bi": 0.41, "Zr": 0.07}, "threshold_shift_V": -1.946, "largest_force_left_eV_per_angstrom": 0.089, "dopants": {"Bi": {"effective_coordination_number": 3.57, "oxygen_bond_angstrom": 2.165, "share_of_its_oxygens_on_Si": 0.14, "share_of_its_oxygens_on_Hf": 0.79}, "Zr": {"effective_coordination_number": 6.11, "oxygen_bond_angstrom": 2.128, "share_of_its_oxygens_on_Si": 0.39, "share_of_its_oxygens_on_Hf": 0.61}}, "Si_O_Si_bridges": 43, "oxygens_on_one_Si": 10, "O_O_bonds": 0}, "structure_from_the_learned_potentials": {"cell_angstrom": [10.5, 10.5, 29.0], "elements": "Si Si O O Si O Si O O O O O Si O O O Si O O O O Si O O Si O O O O O Si O O O O O O Si O O Si O O O Si O O O O O O Si O Si O O O Si O Si Si O Si Si Si Si Si O Si O Si O O O O Hf O Hf O O Hf O O Hf Hf Hf O Hf Hf O Hf O O O O O O O O Hf Hf O O O Hf Hf O Hf O O O O O Hf O O Hf Hf O O O Hf O O O O O Hf O O O Hf Hf O O O O Hf Hf Hf O O O O O O Bi O O O Zr Zr O O Bi Bi O Zr Bi O Zr O O O O O", "tags": "1110110010101001010011110011100110001110111001110010000001111010000001102221222211111211211112222121222122122211211222111121112111222122112121211111111111111111111111", "positions_angstrom": [[9.108, 8.605, 11.135], [10.069, 4.804, 11.264], [9.388, 7.595, 9.891], [8.092, 8.083, 7.575], [0.224, 2.901, 8.954], [0.957, 4.865, 14.78], [3.524, 4.917, 7.601], [3.116, 3.634, 6.656], [4.558, 8.344, 9.953], [4.098, 6.416, 5.109], [4.334, 3.052, 11.228], [0.769, 2.7, 5.68], [1.648, 8.948, 11.661], [2.774, 8.664, 6.079], [2.64, 6.227, 7.242], [7.808, 1.659, 9.395], [5.498, 5.743, 5.741], [0.2, 4.353, 9.776], [1.29, 6.825, 5.153], [4.812, 10.078, 5.673], [5.088, 7.986, 12.528], [4.582, 4.447, 10.356], [0.126, 6.019, 12.146], [2.085, 9.1, 10.106], [6.309, 0.128, 5.867], [5.06, 5.32, 7.248], [3.099, 6.305, 14.315], [4.36, 5.818, 11.206], [3.505, 4.496, 9.156], [6.863, 2.955, 7.31], [2.055, 2.389, 6.636], [5.192, 1.958, 9.084], [2.462, 9.942, 12.656], [10.346, 6.828, 7.494], [1.585, 2.335, 8.194], [8.13, 5.674, 8.588], [0.639, 1.245, 12.983], [7.764, 0.849, 10.778], [4.491, 4.162, 15.073], [6.619, 6.899, 5.685], [10.279, 1.952, 11.845], [0.047, 1.826, 10.21], [6.616, 6.848, 10.528], [3.594, 10.123, 8.108], [2.75, 7.057, 5.848], [8.443, 4.975, 11.083], [6.144, 4.39, 9.899], [3.856, 0.388, 10.594], [6.418, 1.572, 5.108], [9.166, 7.465, 5.253], [8.704, 1.448, 11.961], [3.431, 10.082, 6.502], [10.021, 4.987, 5.743], [7.791, 7.989, 5.968], [2.642, 0.963, 6.138], [6.151, 4.342, 5.134], [6.517, 0.387, 7.452], [2.168, 2.742, 16.843], [0.037, 9.148, 11.69], [3.553, 9.596, 9.638], [4.872, 1.614, 10.629], [9.66, 3.036, 7.663], [7.343, 5.475, 10.005], [9.029, 7.041, 8.414], [10.364, 6.546, 5.883], [6.956, 3.012, 5.677], [6.589, 1.735, 8.338], [8.534, 3.008, 5.281], [9.867, 3.431, 6.088], [10.321, 3.515, 12.214], [5.135, 7.293, 11.074], [7.341, 9.453, 5.415], [5.978, 7.361, 23.886], [8.37, 9.11, 21.879], [3.17, 0.36, 23.833], [2.604, 5.948, 19.807], [5.648, 2.111, 22.075], [9.787, 0.357, 22.364], [5.977, 0.361, 23.886], [3.12, 9.112, 21.877], [0.637, 5.049, 16.955], [3.756, 10.487, 14.727], [5.566, 0.235, 16.764], [4.644, 2.232, 19.245], [1.49, 8.72, 17.166], [7.121, 9.11, 23.464], [0.601, 2.928, 17.065], [8.36, 2.142, 19.786], [4.536, 7.361, 22.359], [8.285, 8.098, 12.404], [8.802, 8.903, 19.559], [1.702, 6.767, 16.648], [5.444, 2.907, 17.367], [5.648, 5.61, 22.074], [3.12, 2.112, 21.877], [0.728, 0.358, 23.889], [3.12, 5.614, 21.877], [2.144, 7.59, 12.403], [8.418, 3.862, 23.838], [4.694, 1.694, 15.818], [1.873, 5.608, 23.464], [5.977, 3.862, 23.888], [0.398, 9.109, 22.076], [2.089, 7.805, 19.382], [7.122, 5.61, 23.464], [1.873, 2.108, 23.464], [5.409, 8.302, 18.538], [7.122, 2.11, 23.465], [0.728, 3.859, 23.892], [3.168, 3.861, 23.832], [4.436, 7.147, 20.357], [9.892, 7.36, 20.256], [8.369, 2.112, 21.88], [3.754, 9.021, 19.573], [7.612, 7.175, 19.349], [3.169, 7.361, 23.835], [9.785, 7.358, 22.364], [4.536, 3.862, 22.36], [4.271, 0.387, 20.158], [9.495, 3.781, 20.259], [2.542, 2.22, 15.266], [9.407, 0.377, 17.064], [0.397, 5.609, 22.078], [7.895, 9.581, 17.769], [6.046, 5.98, 16.965], [4.553, 7.889, 15.722], [0.397, 2.109, 22.079], [5.837, 6.241, 19.042], [4.318, 3.969, 20.15], [3.083, 9.565, 17.799], [0.729, 7.358, 23.889], [1.874, 9.107, 23.463], [9.785, 3.858, 22.365], [3.171, 1.86, 17.729], [8.418, 7.361, 23.839], [8.419, 0.359, 23.837], [7.206, 4.588, 19.029], [9.126, 5.607, 19.503], [4.537, 0.362, 22.361], [6.114, 8.938, 16.817], [5.648, 9.112, 22.073], [9.271, 0.36, 20.099], [8.369, 5.613, 21.879], [6.506, 1.794, 19.592], [9.237, 5.406, 17.487], [0.816, 0.105, 16.276], [7.34, 0.203, 13.898], [6.238, 1.062, 11.349], [9.688, 7.21, 14.815], [10.305, 9.191, 18.17], [3.639, 8.433, 13.94], [1.746, 0.327, 14.446], [1.705, 8.68, 14.868], [8.199, 9.827, 10.537], [7.805, 6.967, 14.056], [7.281, 3.958, 16.96], [3.894, 5.922, 18.293], [4.029, 5.872, 16.258], [2.832, 4.155, 13.796], [2.633, 4.304, 16.863], [0.907, 6.745, 13.961], [7.117, 8.704, 15.012], [8.65, 2.078, 17.783], [0.885, 5.292, 19.006], [6.149, 1.805, 14.537], [8.801, 0.587, 15.252]]}, "structure_after_r2SCAN": {"cell_angstrom": [10.5, 10.5, 29.0], "elements": "Si Si O O Si O Si O O O O O Si O O O Si O O O O Si O O Si O O O O O Si O O O O O O Si O O Si O O O Si O O O O O O Si O Si O O O Si O Si Si O Si Si Si Si Si O Si O Si O O O O Hf O Hf O O Hf O O Hf Hf Hf O Hf Hf O Hf O O O O O O O O Hf Hf O O O Hf Hf O Hf O O O O O Hf O O Hf Hf O O O Hf O O O O O Hf O O O Hf Hf O O O O Hf Hf Hf O O O O O O Bi O O O Zr Zr O O Bi Bi O Zr Bi O Zr O O O O O", "tags": "1110110010101001010011110011100110001110111001110010000001111010000001102221222211111211211112222121222122122211211222111121112111222122112121211111111111111111111111", "positions_angstrom": [[9.047, 8.561, 11.124], [9.99, 4.719, 11.238], [9.378, 7.57, 9.885], [8.092, 8.083, 7.575], [0.213, 2.866, 8.946], [0.699, 4.586, 14.585], [3.524, 4.917, 7.601], [3.116, 3.634, 6.656], [4.528, 8.304, 9.913], [4.098, 6.416, 5.109], [4.292, 3.003, 11.187], [0.769, 2.7, 5.68], [1.588, 8.781, 11.599], [2.774, 8.664, 6.079], [2.64, 6.227, 7.242], [7.8, 1.656, 9.392], [5.498, 5.743, 5.741], [0.168, 4.306, 9.766], [1.29, 6.825, 5.153], [4.812, 10.078, 5.673], [5.07, 7.892, 12.482], [4.555, 4.398, 10.328], [0.01, 5.936, 12.108], [2.039, 9.004, 10.047], [6.309, 0.128, 5.867], [5.06, 5.32, 7.248], [2.94, 5.972, 14.168], [4.344, 5.77, 11.16], [3.468, 4.467, 9.138], [6.863, 2.955, 7.31], [2.055, 2.389, 6.636], [5.166, 1.921, 9.048], [2.419, 9.758, 12.586], [10.346, 6.828, 7.494], [1.585, 2.335, 8.194], [8.13, 5.674, 8.588], [0.658, 1.145, 12.881], [7.729, 0.809, 10.754], [4.292, 3.721, 14.786], [6.619, 6.899, 5.685], [10.25, 1.856, 11.793], [0.024, 1.757, 10.158], [6.587, 6.804, 10.467], [3.594, 10.123, 8.108], [2.75, 7.057, 5.848], [8.364, 4.868, 11.049], [6.104, 4.341, 9.835], [3.798, 0.346, 10.574], [6.418, 1.572, 5.108], [9.166, 7.465, 5.253], [8.678, 1.377, 11.932], [3.431, 10.082, 6.502], [10.021, 4.987, 5.743], [7.791, 7.989, 5.968], [2.642, 0.963, 6.138], [6.151, 4.342, 5.134], [6.517, 0.387, 7.452], [1.946, 2.451, 16.659], [-0.012, 9.062, 11.682], [3.505, 9.548, 9.624], [4.824, 1.565, 10.584], [9.66, 3.036, 7.663], [7.303, 5.424, 9.966], [9.029, 7.041, 8.414], [10.364, 6.546, 5.883], [6.956, 3.012, 5.677], [6.589, 1.735, 8.338], [8.534, 3.008, 5.281], [9.867, 3.431, 6.088], [10.266, 3.418, 12.161], [5.106, 7.237, 11.015], [7.341, 9.453, 5.415], [5.754, 6.989, 23.626], [8.146, 8.738, 21.619], [2.946, -0.012, 23.574], [2.477, 5.528, 19.53], [5.425, 1.739, 21.815], [9.563, -0.015, 22.104], [5.754, -0.011, 23.626], [2.897, 8.739, 21.617], [0.388, 4.73, 16.738], [3.656, 10.211, 14.676], [5.291, 0.143, 16.887], [4.432, 1.87, 19.021], [1.327, 8.37, 17.071], [6.898, 8.738, 23.204], [0.379, 2.624, 16.849], [8.162, 1.79, 19.55], [4.312, 6.988, 22.1], [8.188, 8.046, 12.363], [8.565, 8.537, 19.334], [1.27, 6.502, 16.324], [5.171, 2.754, 17.181], [5.425, 5.238, 21.814], [2.896, 1.74, 21.617], [0.504, -0.015, 23.63], [2.896, 5.242, 21.617], [2.057, 7.405, 12.321], [8.194, 3.489, 23.578], [4.521, 1.478, 15.665], [1.65, 5.236, 23.204], [5.754, 3.49, 23.628], [0.175, 8.737, 21.816], [1.931, 7.43, 19.045], [6.899, 5.238, 23.205], [1.649, 1.736, 23.204], [5.295, 7.952, 18.354], [6.899, 1.737, 23.205], [0.504, 3.486, 23.632], [2.945, 3.488, 23.572], [4.23, 6.738, 20.09], [9.694, 7.01, 20.003], [8.146, 1.739, 21.62], [3.602, 8.642, 19.337], [7.414, 6.785, 19.132], [2.946, 6.989, 23.576], [9.562, 6.986, 22.105], [4.313, 3.489, 22.1], [4.084, 0.013, 19.914], [9.331, 3.407, 20.001], [2.344, 1.932, 15.095], [9.254, 0.001, 16.876], [0.174, 5.236, 21.818], [7.669, 9.26, 17.541], [5.948, 5.54, 16.704], [4.451, 7.519, 15.559], [0.174, 1.737, 21.819], [5.678, 5.845, 18.781], [4.059, 3.667, 19.856], [3.023, 9.178, 17.537], [0.506, 6.986, 23.629], [1.651, 8.735, 23.203], [9.562, 3.486, 22.105], [2.927, 1.572, 17.557], [8.195, 6.989, 23.579], [8.195, -0.013, 23.577], [7.038, 4.198, 18.82], [8.935, 5.243, 19.297], [4.314, -0.01, 22.101], [5.792, 8.833, 16.693], [5.424, 8.739, 21.814], [9.057, 0.002, 19.849], [8.146, 5.24, 21.619], [6.304, 1.502, 19.332], [9.0, 5.042, 17.263], [0.718, -0.206, 16.207], [7.249, -0.058, 13.749], [6.193, 1.021, 11.294], [9.487, 7.029, 14.711], [10.084, 8.827, 17.972], [3.542, 8.173, 13.857], [1.613, 0.057, 14.366], [1.61, 8.434, 14.746], [8.163, 9.788, 10.494], [7.613, 6.846, 13.958], [7.143, 3.551, 16.744], [3.734, 5.629, 17.969], [3.991, 5.422, 15.996], [2.508, 3.833, 13.61], [2.424, 4.016, 16.603], [0.776, 6.566, 13.966], [6.86, 8.592, 14.9], [8.447, 1.696, 17.537], [0.711, 4.958, 18.756], [6.143, 1.494, 14.588], [8.839, 0.172, 14.999]]}, "run_times": ["melt and quench of 2 cells with the learned potential PET-MAD, 64 runs (166 atoms): 2,964 to 5,564 s each on 4 vCPUs (AMD EPYC).", "r²SCAN relaxation, 128 runs (166 atoms): 110 to 725 s each on 16 vCPUs (AMD EPYC, Intel Xeon).", "HSE06 single point, 4 runs (166 atoms): 494 to 808 s each on 16 vCPUs (AMD EPYC, Intel Xeon)."]}